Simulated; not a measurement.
{"property": "segregation of a dopant, solute or vacancy to a planar fault", "host": "Pt", "host_structure": "fcc", "fault": "intrinsic stacking fault on (1 1 1)", "guest": "S on a site of Pt", "series": ["Guests on sites of Pt at the intrinsic stacking fault on (1 1 1) in fcc Pt"], "definition": "A segregation energy is that of the cell with the guest at a site, less that with it at the reference, 12.6 Å from the fault's middle. A negative one means that the fault binds the guest.", "method": "r²SCAN, with plane waves and PAW, in a fixed periodic cell of 132 sites, in which the faults lie 25 Å apart and the guest 9.7 Å from its images. The learned potential PET-MAD, which knows no charge, relaxed 15 starts, with the guest or its neighbours pushed off each site. The plane waves faded out smoothly about a cutoff of 570 eV, with Gaussian smearing of 0.2 eV, and energies are taken to zero width. It was relaxed on 4×4×1 k-points, and its energy is on 7×7×2. The DFT code's search for lower electronic states ran on each final structure, on the coarser mesh, and included magnetic ones. PBEsol and RPBE repeated the main sites as single points on r²SCAN's structures, at 330 and 330 eV. The structures were scaled by 0.994 for PBEsol and 1.013 for RPBE, which brings the pure host to that functional's own volume. There is no spin–orbit coupling, and no vibration or temperature. Neighbours are listed out to 3.40 Å, or to 1.22 times the nearest one's distance if that is more.", "known_errors": "No segregation energy has been checked directly. The changes that they imply in an intrinsic fault's energy missed their check against four measured alloys of Cu and Ag, with 5 to 10% of solute: all fell, as measured, but the median error was 75% (8 mJ/m²), and the three of Cu fell too far. Wider or longer cells, or denser k-meshes, moved the energies of ten substitutional solutes in nonmagnetic elemental metals by 0.005 eV (5%) on average, and at most by 0.02. Larger cells weren't tried in compounds. A search with three times the starts and no symmetry changed one of 13 cases drawn at random, none of them an interstitial, by over 0.01 eV. That was Ni in TiN, by 0.06, which can leave its site in several directions. A metal's expansion is an estimate, corrected by the finer mesh's stress and a guessed stiffness, and can differ by 0.05 Å from its relaxed structure's.", "doubts": ["Some of these results are doubtful; see the notes after them."], "sites": [{"height_ang": -1.17, "r2SCAN": {"without_the_guest": {"stacking": "hexagonal", "neighbours_ang": "6 Pt at 2.787, 3 Pt at 2.806, 3 Pt at 2.832", "bader_charge_e": -0.01}, "neighbours_ang": "2 Pt at 2.259, 1 Pt at 2.358, 1 Pt at 2.522, 2 Pt at 2.916, 2 Pt at 3.078, 2 Pt at 3.169", "move_off_the_site_ang": 0.76, "bader_charge_e": -0.05, "segregation_on_the_coarser_mesh_eV": -0.263}}, {"height_ang": -3.46, "r2SCAN": {"without_the_guest": {"stacking": "cubic", "neighbours_ang": "3 Pt at 2.781, 6 Pt at 2.787, 3 Pt at 2.806", "bader_charge_e": 0.01}, "neighbours_ang": "2 Pt at 2.314, 2 Pt at 2.343, 1 Pt at 2.843, 2 Pt at 2.945, 1 Pt at 3.037, 1 Pt at 3.248, 2 Pt at 3.328, 2 Pt at 3.369", "move_off_the_site_ang": 0.78, "bader_charge_e": -0.03}}, {"height_ang": -5.73, "r2SCAN": {"without_the_guest": {"stacking": "cubic", "neighbours_ang": "6 Pt at 2.783, 6 Pt at 2.787", "bader_charge_e": 0.0}, "neighbours_ang": "3 Pt at 2.262, 6 Pt at 2.900", "move_off_the_site_ang": 0.79, "bader_charge_e": -0.02, "segregation_on_the_coarser_mesh_eV": -0.091}}, {"height_ang": -10.28, "segregation_energy_eV": {"r2SCAN": 0.001}, "r2SCAN": {"without_the_guest": {"stacking": "cubic", "neighbours_ang": "12 Pt at 2.787", "bader_charge_e": 0.0}, "neighbours_ang": "3 Pt at 2.273, 6 Pt at 2.895", "move_off_the_site_ang": 0.75, "bader_charge_e": -0.02, "segregation_on_the_coarser_mesh_eV": 0.01}}, {"height_ang": -12.56, "role": "the reference", "stands_at_eV": 0.0, "r2SCAN": {"without_the_guest": {"stacking": "cubic", "neighbours_ang": "12 Pt at 2.787", "bader_charge_e": 0.0}, "neighbours_ang": "3 Pt at 2.272, 6 Pt at 2.895", "move_off_the_site_ang": 0.76, "bader_charge_e": -0.02}}], "change_in_the_fault's_energy_for_each_percent_of_those_sites_mJ_per_m2": {"about": "It's an estimate for dilute guests spread at random, with no segregation. One part sums the energies on the 6 atomic planes of Pt nearest the fault, and is uncertain by about 0.7, from the reference alone. The other is from the fault's own stress, as each per cent changes the lattice by +0.067%, taken as alike along all axes.", "r2SCAN": -23.4, "its_parts": {"from_the_lattice": 2.7}}, "relaxation_volume_at_the_reference_from_the_cell's_pressure_r2SCAN_ang3": 3.1, "clean_fault_r2SCAN": {"energy_mJ_per_m2": 336, "expansion_along_the_normal_ang": 0.08, "volume_for_each_site_ang3": 15.36}, "perfect_crystal_r2SCAN": {"space_group": "Fm-3m (225)", "unstrained_cell_to_which_the_indices_refer": {"a_ang": 3.942, "b_ang": 3.942, "c_ang": 3.942, "alpha": 90.0, "beta": 90.0, "gamma": 90.0}, "bulk_modulus_at_fixed_shape_and_sites_GPa": 271}, "structures_r2SCAN": {"about": "The atoms are those nearest the guest, in Å from it, with z along the fault's normal.", "cell_ang": [[8.361, -4.827, 0.0], [0.0, 9.655, 0.0], [0.0, 0.0, 25.116]], "at_a_height_of_-1.17_ang": ["S 0.000 0.000 0.000", "Pt -1.544 -1.644 -0.129", "Pt 1.544 -1.644 -0.129", "Pt 0.000 -0.784 2.224", "Pt 0.000 -0.822 -2.384", "Pt 2.784 0.860 -0.118", "Pt -2.784 0.860 -0.118", "Pt 1.443 1.587 2.207", "Pt -1.443 1.587 2.207", "Pt 1.388 1.558 -2.386", "Pt -1.388 1.558 -2.386", "Pt 1.349 3.216 -0.119", "Pt -1.349 3.216 -0.119", "Pt -2.785 -0.854 2.219", "Pt 2.785 -0.854 2.219", "Pt -2.810 -0.851 -2.434", "Pt 2.810 -0.851 -2.434", "Pt 0.000 -4.002 -0.127", "Pt -1.373 -3.296 2.210", "Pt 1.373 -3.296 2.210", "Pt -1.392 -3.278 -2.435", "Pt 1.392 -3.278 -2.435", "Pt 0.000 3.929 2.203", "Pt 0.000 0.768 4.517", "Pt 0.000 3.956 -2.413", "Pt -1.395 -0.047 -4.673", "Pt 1.395 -0.047 -4.673", "Pt 2.792 -4.003 -0.137", "Pt -1.388 -1.665 4.505", "Pt 1.388 -1.665 4.505"], "at_the_reference": ["S 0.000 0.000 0.000", "Pt 1.460 0.843 -1.523", "Pt 0.000 -1.686 -1.523", "Pt -1.460 0.843 -1.523", "Pt 1.386 2.417 0.786", "Pt 2.786 -0.008 0.786", "Pt -1.400 -2.409 0.786", "Pt 1.400 -2.409 0.786", "Pt -2.786 -0.008 0.786", "Pt -1.386 2.417 0.786", "Pt -1.373 -0.792 3.014", "Pt 1.373 -0.792 3.014", "Pt 0.000 1.585 3.014", "Pt -2.797 -1.615 -1.510", "Pt 2.797 -1.615 -1.510", "Pt 0.000 3.230 -1.510", "Pt -1.394 -0.805 -3.809", "Pt 1.394 -0.805 -3.809", "Pt 0.000 1.610 -3.809", "Pt 2.779 1.604 3.040", "Pt 0.000 -3.208 3.040", "Pt -2.779 1.604 3.040", "Pt 1.401 -4.040 -1.513", "Pt -2.798 3.233 -1.513", "Pt 4.173 2.409 0.773", "Pt 0.000 -4.819 0.773", "Pt -4.173 2.409 0.773", "Pt 2.791 1.612 -3.798", "Pt 0.000 -3.223 -3.798", "Pt -2.791 1.612 -3.798"]}, "notes_on_the_results": {"doubts": ["The guest lies 0.76 Å off its site at the reference, and not every direction was tried at each site. "]}, "run_times": ["r²SCAN relaxation of the perfect crystal, in the DFT code (1 atoms): 16 s on 8 vCPUs (AMD EPYC).", "r²SCAN relaxation of a fault, with single points of it and of the perfect crystal, in the DFT code (11 atoms): 445 s on 16 vCPUs (AMD EPYC).", "a search of a guest's sites and forms on the learned potential PET-MAD (132 atoms): 47 s on 16 vCPUs (Intel Xeon).", "r²SCAN runs of the wide cell without a guest, in the DFT code, 2 runs (132 atoms): 67 to 1,189 s each on 16 vCPUs (AMD EPYC).", "r²SCAN relaxation and single point of a guest at one site, in the DFT code, 10 runs (132 atoms): 1,093 to 3,267 s each on 16 vCPUs (AMD EPYC, AMD EPYC 9755, Intel Xeon).", "PBEsol search for the perfect crystal's volume, in the DFT code (1 atoms): 5 s on 8 vCPUs (AMD EPYC).", "PBEsol single points on r²SCAN's structures, in the DFT code, 3 runs (132 atoms): 735 to 870 s each on 16 vCPUs (AMD EPYC 9755).", "RPBE search for the perfect crystal's volume, in the DFT code (1 atoms): 5 s on 8 vCPUs (AMD EPYC).", "RPBE single points on r²SCAN's structures, in the DFT code, 3 runs (132 atoms): 837 to 963 s each on 16 vCPUs (AMD EPYC 9755)."]}